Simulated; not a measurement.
{"formula": "La2Zr2O7", "space_group": "Cmc2_1", "property": "pair of antisites", "of": {"defect": "La and Zr on each other's sites", "charge": 0}, "method": {"name": "r²SCAN supercell, relaxed in a fixed cell", "program": "dft", "known_error": "It wasn't checked against measurement; in our tests larger cells changed it by up to 0.52 eV, and may change it by more where the two atoms aren't neighbours or leave their sites."}, "notes": ["Only the neutral defect was calculated, though in a crystal with a gap a charged one may cost less.", "An element's sites are numbered in the order in which the structure lists them.", "The remaining notes are on the crystal's structure and ground state.", "The gap in r²SCAN is typically 20 to 30% too narrow, by our tests."], "structure": {"cell": {"a": 4.087, "b": 27.558, "c": 5.79}, "sites": [["La", "4a", 0, 0.0566, 0], ["La", "4a", 0, 0.2161, 0.4416], ["Zr", "4a", 0, 0.3423, 0.4534], ["Zr", "4a", 0, 0.4461, 0.9679], ["O", "4a", 0, 0.0415, 0.4389], ["O", "4a", 0, 0.1483, 0.9399], ["O", "4a", 0, 0.2849, 0.6849], ["O", "4a", 0, 0.2898, 0.195], ["O", "4a", 0, 0.3901, 0.7405], ["O", "4a", 0, 0.4114, 0.2746], ["O", "4a", 0, 0.4861, 0.6374]], "relaxed_in": "r²SCAN", "starting_structure": "a guess, made by putting other elements into another crystal's structure, and relaxing or resizing it with learned potentials"}, "values": {"energy_to_exchange_two_nearby_atoms_eV": null}, "ground_state": {"method": "r²SCAN", "program": "dft", "energy_above_hull_meV_per_atom": 70, "magnetic_order": "none"}, "notes_on_the_results": {"notes": ["Its energy isn't settled. Of the 35 atoms over 5.0 Å away, it moves 8 by more than the 0.5 Å that is allowed. The largest such move is O's 0.73 Å, so the supercell may be too small for it, or the crystal unstable. The crystal itself has a lower form, into which the defect lets it relax. With both atoms back on their own sites, the supercell of 88 atoms relaxes to 25 meV per atom under the crystal, or 2.22 eV in all. There O has moved furthest, by 0.67 Å, and to within 0.1 Å the space group is P2_1. In a supercell of 88 atoms that repeats every 10.0 Å, the calculation gave 2.07 eV for the exchange of La1–Zr2 (3.39 Å). The swap is set against the supercell relaxed without it, which lies 2.22 eV under the undistorted crystal. A lone swap's energy in this crystal may be very different, so nothing here counts as a value. A learned potential (PET-OMat) finds the crystal itself ready to distort, as DFT does, so DFT started from the undistorted crystal. Other minima weren't looked for, and one may be lower.", "The remaining notes are on the crystal's structure and ground state.", "The crystal lies 70 meV per atom above another structure of this formula, a measured one (COD 2002248) in space group Fd-3m."]}, "run_times": {"this_property": ["The learned potential PET-OMat, relaxations of a supercell with an antisite pair (88 atoms, 8 defect positions): 68 s on 16 vCPUs (Intel Xeon).", "r²SCAN relaxation in a fixed cell, 9 runs (88 atoms, 9 k-points): from 87 s (8 steps) to 2.5 min (13 steps) on 16 vCPUs (AMD EPYC), summing to 19 min.", "r²SCAN single point, 19 runs (88 atoms): from 55 s to 98 s (both of those: 9 k-points, spin-polarised) on 16 vCPUs (AMD EPYC), summing to 23 min.", "r²SCAN single point, 2 runs (22 atoms): 24 s (36 k-points) and 31 s (60 k-points) on 4 vCPUs (AMD EPYC).", "Together these used 12 vCPU-hours.", "Its runs, timed or not, include those on the perfect crystal."]}}